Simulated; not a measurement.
{"material": "amorphous SiO₂/largely crystalline HfO₂ with an oxide layer of 75% Pa and 25% Nb", "family": "dipole layers between amorphous silica and largely crystalline hafnia", "design": {"dopant": "Nb", "codopant": "Pa", "share": 75}, "added_cations_1e14_per_cm2": {"Nb": 1.81, "Pa": 5.44}, "method": "Learned potentials made this structure. NEP89 quenched the two films, and PET-MAD relaxed them, and then, with every mass set to 25 u, melted the middle of the stack at 5000 K, held it at 3200 K for 4.5 ps, cooled it to 1400 K in 9 ps and then to 100 K, and relaxed it. r²SCAN at 500 eV (PAW, Γ point, dipole correction) then relaxed it for up to 12 steps, towards 0.12 eV/Å. Atoms tagged 0 stayed where the potentials put them, and those tagged 2 moved as one body. The undoped stacks' and crystalline oxides' values were calculated beforehand in the DFT code, with the same PAW files. A threshold shift is the vacuum step of a blank, which is the same stack with a layer of HfO₂, less this stack's.", "check_against_measurements": "This method missed its check: for six elements, differences between mean shifts were 0.32 V off, where 0.25 was allowed and predicting no change gives 0.44. That supports a large change's direction, and not its size. The other quantities are unchecked. No measured shift was compared for Nb. No measured shift was compared for Pa.", "limits": "There is no silicon channel, gate metal or fixed charge, and the layer was put at the interface by hand. The potentials have no explicit long-range electrostatics. PET-MAD's energies favour large dipoles more than r²SCAN's do, so it probably exaggerates differences between layers. The slab's free faces can set its gap. The melt's height is fixed by an assumed volume for each oxide, which the added thickness mostly repeats.", "note": "This is one small glass. Its step scatters from glass to glass by 0.6 to 1.2 V, depending on the layer, so only the mean of many is a prediction. A state's shares are as the DFT code divides it among the atoms, and another division would give other shares.", "zero_of_the_shifts": "The blank only adds HfO₂ to HfO₂, which should shift nothing, yet its vacuum step lies 0.26 ± 0.05 V from that of the stack with no layer, for an unknown cause. So the zero of these shifts is unsure by about that much, and those from the blank were mostly more negative than the measured ones. This layer's mean shift is negative from the blank and positive from the stack with no layer, so the calculation doesn't show which way it moves a threshold.", "threshold_shift_of_all_cells_V": {"mean": -0.155, "standard_error": 0.06, "cells": 128, "mean_from_the_stack_with_no_layer": 0.11}, "r2SCAN": {"vacuum_step_hafnia_less_silica_eV": -1.106, "slab_gap_eV": 2.638, "highest_filled_state_shares": {"O": 0.95, "Si": 0.0, "Hf": 0.04, "Pa": 0.0, "Nb": 0.0}, "lowest_empty_state_shares": {"O": 0.11, "Si": 0.0, "Hf": 0.01, "Pa": 0.89, "Nb": 0.0}, "threshold_shift_V": -0.597, "largest_force_left_eV_per_angstrom": 0.072, "dopants": {"Nb": {"effective_coordination_number": 6.2, "oxygen_bond_angstrom": 2.017, "share_of_its_oxygens_on_Si": 0.0, "share_of_its_oxygens_on_Hf": 0.92}, "Pa": {"effective_coordination_number": 5.41, "oxygen_bond_angstrom": 2.194, "share_of_its_oxygens_on_Si": 0.22, "share_of_its_oxygens_on_Hf": 0.59}}, "Si_O_Si_bridges": 44, "oxygens_on_one_Si": 8, "O_O_bonds": 0}, "structure_from_the_learned_potentials": {"cell_angstrom": [10.5, 10.5, 30.0], "elements": "O O O O O Si Si Si Si O Si Si O O O O O O O O Si Si O O Si Si O O O O Si O O Si Si O O Si O O Si Si Si Si O Si O O O O O O Si Si O O O Si O O O O O Si O O O O O Si O O Hf O Hf Hf Hf Hf O O O O O O O O O O O Hf O O O O O O O O O O O O O O Hf Hf Hf O O O O O Hf Hf Hf O O O O O Hf Hf Hf Hf Hf Hf O Hf O Hf Hf O O O O O Hf Hf O O Hf O O O O O O O O O O O Pa Pa O O O Pa O O O Nb Pa O O Nb Pa O Pa O O O", "tags": "0110100111100100111001010110001111000011111110111000011100000000001110012211112111212112212221211212122112122121212112121221222211221111212221121111111111111111111111111111", "positions_angstrom": [[1.5, 6.109, 8.707], [7.061, 8.508, 19.0], [1.257, 8.567, 12.368], [9.453, 1.032, 5.38], [6.719, 6.076, 9.807], [4.208, 8.184, 6.385], [9.647, 2.476, 6.175], [7.888, 4.961, 9.514], [10.311, 7.969, 11.915], [5.535, 5.592, 12.011], [6.278, 2.948, 10.709], [3.072, 6.487, 8.574], [7.533, 4.379, 8.076], [3.942, 4.491, 16.257], [8.498, 3.562, 5.762], [2.8, 2.696, 7.699], [2.272, 1.761, 9.99], [0.01, 3.21, 17.077], [6.366, 3.646, 17.446], [9.347, 2.106, 7.738], [7.524, 4.675, 6.49], [0.703, 1.965, 14.093], [7.769, 8.031, 7.819], [3.314, 9.532, 13.636], [6.704, 9.218, 7.849], [10.495, 6.617, 9.038], [6.056, 9.504, 16.552], [3.265, 4.152, 5.615], [8.193, 6.123, 6.105], [9.105, 8.671, 5.579], [1.818, 1.555, 11.548], [5.856, 2.961, 12.284], [9.098, 0.505, 9.855], [4.278, 0.114, 12.824], [9.963, 10.041, 5.891], [0.976, 9.902, 5.372], [5.645, 8.907, 6.664], [2.952, 1.328, 8.564], [3.189, 1.236, 12.359], [4.012, 7.016, 20.749], [5.27, 5.575, 10.405], [5.321, 4.336, 13.031], [9.53, 0.223, 11.365], [1.671, 9.4, 13.691], [9.413, 5.478, 9.45], [2.338, 2.895, 6.142], [4.754, 10.04, 11.361], [3.936, 6.433, 9.998], [5.177, 3.954, 10.011], [3.351, 7.867, 7.738], [0.69, 3.065, 6.01], [9.98, 10.101, 7.514], [4.397, 5.188, 6.253], [5.387, 0.11, 9.992], [6.003, 9.277, 9.313], [1.128, 8.387, 14.868], [5.934, 4.643, 6.05], [2.359, 10.478, 5.987], [3.961, 5.355, 7.821], [3.424, 9.337, 5.565], [2.252, 0.192, 7.619], [2.692, 1.472, 5.392], [4.458, 0.77, 8.827], [8.807, 7.499, 6.712], [10.143, 7.243, 7.575], [4.354, 6.725, 5.638], [0.051, 7.522, 10.364], [7.72, 3.7, 10.535], [6.353, 1.396, 10.302], [9.003, 0.622, 8.295], [7.481, 0.161, 7.865], [9.253, 9.199, 11.825], [3.956, 5.068, 24.199], [5.106, 3.316, 24.624], [0.18, 10.391, 19.239], [1.627, 8.659, 16.822], [5.603, 6.867, 19.43], [6.159, 5.084, 16.115], [10.356, 3.326, 24.628], [3.402, 9.612, 16.616], [0.388, 7.011, 17.124], [8.967, 3.018, 19.797], [2.664, 3.324, 24.575], [4.418, 5.186, 19.117], [5.427, 5.068, 22.81], [6.897, 5.154, 19.387], [1.465, 6.663, 20.762], [5.426, 8.569, 22.808], [10.353, 10.325, 24.623], [5.521, 3.517, 19.495], [7.911, 10.324, 24.573], [7.953, 8.573, 22.616], [5.427, 1.571, 22.805], [3.788, 2.423, 18.741], [2.661, 10.321, 24.57], [9.528, 5.224, 18.792], [3.774, 4.477, 13.441], [2.705, 1.576, 22.616], [4.133, 1.656, 16.426], [2.704, 8.575, 22.611], [1.165, 5.366, 14.968], [5.103, 10.32, 24.62], [5.101, 6.818, 24.623], [7.592, 1.577, 16.26], [0.127, 6.813, 19.204], [1.292, 10.326, 23.098], [2.698, 1.767, 20.471], [7.954, 5.072, 22.618], [10.352, 6.822, 24.624], [2.975, 7.128, 16.432], [7.909, 6.826, 24.574], [1.445, 1.44, 18.798], [6.545, 3.32, 23.098], [7.878, 1.343, 20.448], [1.295, 3.326, 23.1], [4.091, 3.356, 20.94], [6.765, 7.099, 21.06], [7.956, 1.575, 22.617], [8.841, 0.762, 18.5], [7.913, 3.324, 24.575], [2.868, 5.045, 20.472], [3.954, 8.569, 24.196], [9.204, 8.573, 24.201], [8.424, 4.891, 20.529], [6.541, 6.82, 23.099], [9.207, 5.072, 24.202], [2.66, 6.825, 24.566], [3.959, 1.57, 24.199], [8.542, 7.811, 15.893], [3.16, 5.646, 14.92], [6.542, 10.321, 23.098], [0.176, 8.575, 22.811], [1.543, 3.379, 20.996], [1.915, 4.665, 18.607], [1.55, 10.36, 20.942], [1.599, 8.695, 18.923], [9.208, 1.575, 24.202], [3.02, 8.739, 20.39], [0.177, 1.579, 22.812], [2.705, 5.07, 22.614], [1.29, 6.824, 23.095], [9.816, 6.899, 13.036], [0.63, 0.46, 11.36], [0.175, 5.074, 22.809], [8.4, 10.17, 14.753], [5.58, 0.569, 13.673], [5.963, 6.724, 17.332], [9.648, 2.305, 14.45], [6.332, 1.582, 19.073], [3.918, 0.006, 19.922], [9.304, 10.322, 20.783], [6.307, 4.234, 14.312], [8.371, 9.799, 16.786], [4.781, 0.522, 17.831], [8.252, 4.977, 16.071], [1.725, 2.472, 15.262], [1.099, 2.592, 12.603], [2.26, 3.161, 17.191], [6.816, 10.161, 21.014], [9.552, 8.57, 19.019], [4.37, 8.285, 18.529], [8.128, 8.595, 20.513], [8.632, 3.272, 17.544], [6.858, 3.236, 21.044], [9.233, 6.84, 20.748], [4.74, 8.007, 16.53], [7.599, 1.503, 14.1], [0.951, 0.323, 14.001], [9.928, 6.477, 15.207], [4.995, 6.737, 15.031], [8.558, 1.147, 12.27], [0.085, 10.0, 17.062]]}, "structure_after_r2SCAN": {"cell_angstrom": [10.5, 10.5, 30.0], "elements": "O O O O O Si Si Si Si O Si Si O O O O O O O O Si Si O O Si Si O O O O Si O O Si Si O O Si O O Si Si Si Si O Si O O O O O O Si Si O O O Si O O O O O Si O O O O O Si O O Hf O Hf Hf Hf Hf O O O O O O O O O O O Hf O O O O O O O O O O O O O O Hf Hf Hf O O O O O Hf Hf Hf O O O O O Hf Hf Hf Hf Hf Hf O Hf O Hf Hf O O O O O Hf Hf O O Hf O O O O O O O O O O O Pa Pa O O O Pa O O O Nb Pa O O Nb Pa O Pa O O O", "tags": "0110100111100100111001010110001111000011111110111000011100000000001110012211112111212112212221211212122112122121212112121221222211221111212221121111111111111111111111111111", "positions_angstrom": [[1.5, 6.109, 8.707], [7.121, 8.682, 19.042], [1.302, 8.703, 12.375], [9.453, 1.032, 5.38], [6.701, 6.099, 9.777], [4.208, 8.184, 6.385], [9.647, 2.476, 6.175], [7.879, 4.992, 9.506], [10.376, 8.04, 11.928], [5.568, 5.678, 12.014], [6.272, 2.999, 10.756], [3.072, 6.487, 8.574], [7.533, 4.379, 8.076], [3.966, 4.63, 16.304], [8.498, 3.562, 5.762], [2.8, 2.696, 7.699], [2.269, 1.761, 9.982], [0.034, 3.295, 17.142], [6.413, 3.767, 17.469], [9.347, 2.106, 7.738], [7.524, 4.675, 6.49], [0.758, 2.095, 14.072], [7.769, 8.031, 7.819], [3.368, 9.606, 13.674], [6.704, 9.218, 7.849], [10.505, 6.64, 9.05], [6.08, 9.708, 16.668], [3.265, 4.152, 5.615], [8.193, 6.123, 6.105], [9.105, 8.671, 5.579], [1.829, 1.608, 11.542], [5.909, 3.063, 12.356], [9.087, 0.523, 9.857], [4.311, 0.178, 12.827], [9.963, 10.041, 5.891], [0.976, 9.902, 5.372], [5.645, 8.907, 6.664], [2.952, 1.328, 8.564], [3.205, 1.277, 12.345], [4.056, 7.191, 20.795], [5.267, 5.62, 10.414], [5.364, 4.46, 13.074], [9.514, 0.262, 11.369], [1.723, 9.507, 13.715], [9.397, 5.524, 9.46], [2.338, 2.895, 6.142], [4.782, 10.069, 11.381], [3.925, 6.454, 10.002], [5.154, 3.991, 10.074], [3.351, 7.867, 7.738], [0.69, 3.065, 6.01], [9.98, 10.101, 7.514], [4.397, 5.188, 6.253], [5.396, 0.137, 9.999], [6.015, 9.3, 9.322], [1.174, 8.511, 14.902], [5.934, 4.643, 6.05], [2.359, 10.478, 5.987], [3.961, 5.355, 7.821], [3.424, 9.337, 5.565], [2.252, 0.192, 7.619], [2.692, 1.472, 5.392], [4.458, 0.77, 8.827], [8.807, 7.499, 6.712], [10.143, 7.243, 7.575], [4.354, 6.725, 5.638], [0.109, 7.529, 10.395], [7.713, 3.744, 10.546], [6.318, 1.452, 10.339], [9.003, 0.622, 8.295], [7.481, 0.161, 7.865], [9.279, 9.231, 11.814], [3.979, 5.247, 24.25], [5.129, 3.496, 24.675], [0.229, 10.561, 19.3], [1.653, 8.829, 16.865], [5.634, 7.05, 19.475], [6.191, 5.236, 16.178], [10.379, 3.506, 24.679], [3.443, 9.742, 16.678], [0.442, 7.179, 17.172], [8.973, 3.206, 19.855], [2.687, 3.504, 24.626], [4.464, 5.361, 19.178], [5.45, 5.247, 22.861], [6.943, 5.32, 19.377], [1.516, 6.862, 20.78], [5.448, 8.749, 22.859], [10.376, 10.505, 24.674], [5.548, 3.682, 19.536], [7.934, 10.503, 24.624], [7.976, 8.753, 22.667], [5.45, 1.75, 22.856], [3.856, 2.55, 18.825], [2.684, 10.5, 24.622], [9.57, 5.386, 18.862], [3.828, 4.615, 13.51], [2.728, 1.756, 22.667], [3.952, 1.738, 16.57], [2.726, 8.754, 22.662], [1.208, 5.544, 15.069], [5.126, 10.499, 24.672], [5.124, 6.997, 24.674], [7.732, 1.682, 16.285], [0.15, 6.988, 19.246], [1.314, 10.505, 23.149], [2.727, 1.954, 20.551], [7.977, 5.251, 22.669], [10.375, 7.002, 24.675], [3.034, 7.284, 16.504], [7.932, 7.006, 24.625], [1.534, 1.582, 18.813], [6.568, 3.5, 23.149], [7.896, 1.516, 20.512], [1.318, 3.506, 23.151], [4.118, 3.539, 20.991], [6.818, 7.238, 21.094], [7.979, 1.755, 22.668], [8.906, 0.966, 18.56], [7.936, 3.503, 24.626], [2.893, 5.214, 20.505], [3.977, 8.748, 24.247], [9.227, 8.752, 24.252], [8.417, 5.104, 20.588], [6.564, 6.999, 23.15], [9.23, 5.252, 24.253], [2.683, 7.004, 24.618], [3.982, 1.749, 24.25], [8.661, 8.01, 15.989], [3.212, 5.8, 14.982], [6.565, 10.501, 23.149], [0.198, 8.754, 22.862], [1.56, 3.541, 21.039], [1.986, 4.756, 18.65], [1.558, 10.54, 20.987], [1.644, 8.876, 18.954], [9.231, 1.754, 24.254], [3.035, 8.887, 20.462], [0.2, 1.758, 22.863], [2.728, 5.249, 22.665], [1.313, 7.003, 23.146], [9.915, 7.011, 13.1], [0.599, 0.556, 11.403], [0.198, 5.253, 22.86], [8.347, 10.296, 14.783], [5.607, 0.667, 13.669], [5.96, 6.885, 17.378], [9.673, 2.371, 14.362], [6.37, 1.731, 19.107], [3.941, 0.172, 20.034], [9.337, 10.499, 20.835], [6.352, 4.408, 14.359], [8.394, 10.001, 16.862], [4.758, 0.638, 17.978], [8.289, 5.131, 16.174], [1.714, 2.703, 15.234], [1.156, 2.696, 12.572], [2.285, 3.232, 17.237], [6.849, 10.336, 21.057], [9.593, 8.764, 19.064], [4.438, 8.531, 18.598], [8.172, 8.776, 20.567], [8.663, 3.429, 17.637], [6.873, 3.423, 21.086], [9.282, 7.035, 20.799], [4.771, 8.181, 16.561], [7.623, 1.601, 14.094], [1.051, 0.453, 14.035], [9.976, 6.624, 15.272], [5.039, 6.908, 15.071], [8.514, 1.166, 12.27], [0.094, 10.152, 17.089]]}, "run_times": ["melt and quench of 2 cells with the learned potential PET-MAD, 64 runs (172 atoms): 2,257 to 5,533 s each on 4 vCPUs (AMD EPYC, Intel Xeon).", "r²SCAN relaxation, 128 runs (172 atoms): 308 to 2,374 s each on 16 vCPUs (AMD EPYC, Intel Xeon).", "HSE06 single point, 4 runs (172 atoms): 555 to 691 s each on 16 vCPUs (AMD EPYC)."]}